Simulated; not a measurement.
{"formula": "K4NaMg3F12", "space_group": "Im-3m", "property": "optical response and colour of a metal", "method": {"name": "r²SCAN", "program": "dft", "known_error": "In our tests on 21 metals, its reflectance near 633 nm missed the measured one by 4 percentage points in the median, but by 19 to 28 in copper, TiN and AuAl₂, and in an earlier test by 38 in VN."}, "notes": ["The spectrum is that of independent particles, without local fields or spin–orbit coupling. The free electrons' damping isn't calculated, but taken as 0.1 eV. The transitions between bands are smeared by 0.1 eV, and their lifetimes, which would smooth peaks and dips, are left out.", "A reflectance is a flat surface's at normal incidence, and the colour is that of its mirror reflection in daylight. They and ε are means over polarisations. The film is free-standing and has that mean ε, and the sunlight is AM1.5G. The sphere is far smaller than the wavelength, and a value for a range is a mean over photon energy.", "These are the figures of the magnetic order that is given, and can change much with that order. The plasma energy and colour can be far off if the moments are false.", "The lowest plasmon is taken as the first energy at which ε₁ rises through zero with an ε₂ under 2, or under 5 if that zero is sharp. The strongest peak of energy loss can lie far higher.", "The remaining notes are on the crystal's structure and ground state.", "Without a U, r²SCAN can turn an insulating oxide or halide with moments into a metal.", "r²SCAN can give a metal moments that are too large, or that the real one lacks, and can choose the wrong order."], "caution": "The crystal's structure or ground state is in some doubt; see the notes after the results.", "structure": {"cell": {"a": 8.124}, "sites": [["K", "8c", 0.25, 0.25, 0.25], ["Na", "2a", 0, 0, 0], ["Mg", "6b", 0, 0.5, 0.5], ["F", "12d", 0.25, 0, 0.5], ["F", "12e", 0.2658, 0, 0]], "relaxed_in": "r²SCAN", "starting_structure": "a calculated one from the Alexandria database"}, "values": {"unscreened_plasma_energy_of_free_electrons_eV": 0.96, "lowest_plasmon_eV": 0.77, "interband_onset_eV": null, "width_of_clear_window_above_plasmon_eV": 10.68, "reflectance_percent": {"450 nm": 2, "550 nm": 2, "633 nm": 1, "650 nm": 1}, "permittivity_at_633_nm": {"ε1": 1.6, "ε2": 0.04}, "interband_ε2": {"0.5 eV": 0.73, "0.75 eV": 0.34, "1 eV": 0.36, "1.25 eV": 0.06, "1.5 eV": 0.07, "2 eV": 0.02, "3 eV": 0.0, "5 eV": 0.0}, "colour_CIELAB": {"L*": 14, "a*": -1, "b*": -4, "C*": 4}, "sunlight_absorbed_by_an_opaque_piece_percent": 94, "daylight_through_a_10_nm_film_percent": 99, "absorption_of_a_small_sphere_in_water_um2_per_um3": {"400 to 700 nm": 0.19, "700 to 1350 nm": 1.2}, "mean_interband_ε2_from_800_to_2500_nm": 0.28}, "ground_state": {"method": "r²SCAN", "program": "dft", "energy_above_hull_meV_per_atom": 40, "magnetic_order": "ferromagnetic", "kind_of_order_is_decided_in_this_method": false}, "notes_on_the_results": {"notes": ["With the transitions between bands, the lowest plasmon lies at 0.77 eV, where the mean ε₁ rises through zero and ε₂, with the free electrons' part, is 0.58.", "The mean ε₂ of the transitions between bands is already over 1 at 0.3 eV, the lowest energy that is looked at, so no onset is given. But it falls under 1 higher up. Counting only energies below 5 eV, it stays there longest from 0.44 eV, and that stretch ends at 11.45 eV. It stays under 1 from the plasmon up to 11.45 eV, which is a clear window of 10.68 eV.", "Between 0.5 and 5 eV, a small sphere of it in water absorbs with its most prominent peak at 0.50 eV, where its cross-section for each volume is 36 μm² per μm³ and ε is −3.2 + 1.4i. The sphere's plasmon needs ε₁ near −3.5 and a small ε₂.", "The remaining notes are on the crystal's structure and ground state.", "The magnetic order is undecided, since the lowest states are too close to rank with confidence.", "The ground state's Fermi level lies less than 0.1 eV below a gap of about 8.1 eV, with 1 hole between them for every 20 atoms. A functional without exact exchange, or a high symmetry, can spread out a carrier that the real crystal traps."]}, "run_times": {"this_property": ["r²SCAN single point with independent-particle optics (20 atoms, 7×7×7 k-mesh, 164 bands, k·p interpolation between the k-points, spin-polarised): 66 s on 16 vCPUs (Intel Xeon)."]}}